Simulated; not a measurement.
{"formula": "Zn2VO(PO4)2", "space_group": "I4cm", "property": "Raman spectrum", "method": {"name": "harmonic modes at Γ, from force constants by displacements in r²SCAN+U, and Born charges and Raman tensors by perturbation theory in PBEsol, with Placzek's formula for a powder's areas at 532 nm and 300 K, off resonance", "program": "The DFT code, with our own scripts for the modes, their symmetries and their areas", "known_error": "In our tests on 11 magnets with a gap, ten of them with a U, half of 62 measured Raman lines were met within 1.2%, and nine in ten within 3.8%."}, "notes": ["Strongest means of largest area. Widths aren't calculated, and a narrow line may stand taller.", "At third order the DFT code takes a magnet only in a GGA without a U, whose gap is usually far too narrow, and the response may then be several times too large. So the lines' areas, the permittivity and any longitudinal frequency are unsettled, and nothing that rests on them counts as a value.", "Only a few kinds of bond are examined in naming a mode's motion, so it may also stretch others.", "Scattering by magnons is left out.", "The remaining notes are on the crystal's structure and ground state.", "r²SCAN+U can choose the wrong magnetic order, or give one to a crystal that really has none.", "A U can give moments to a compound with one d electron that really has none, as it does the metal SrVO₃, and VO₂, whose ions really pair."], "caution": "Some of these results are doubtful; see the notes after them.", "values": {"lines_allowed_by_symmetry": 51, "strongest_line_cm-1": null, "strongest_line_percent_of_area": null, "strongest_line_efficiency_1e-9_per_cm_per_sr": null, "total_efficiency_1e-9_per_cm_per_sr": null, "lines": [{"frequency_cm-1": 55, "symmetry": "E", "area_percent_of_strongest": null, "kinetic_energy_and_motion": "O 79%, Zn 18%"}, {"frequency_cm-1": 92, "symmetry": "E", "area_percent_of_strongest": null, "kinetic_energy_and_motion": "Zn 53%, O 32%"}, {"frequency_cm-1": 107, "symmetry": "B1", "area_percent_of_strongest": null, "kinetic_energy_and_motion": "Zn 89%"}, {"frequency_cm-1": 124, "symmetry": "B2", "area_percent_of_strongest": null, "kinetic_energy_and_motion": "O 87%"}, {"frequency_cm-1": 125, "symmetry": "B1", "area_percent_of_strongest": null, "kinetic_energy_and_motion": "O 90%"}, {"frequency_cm-1": 125, "symmetry": "B2", "area_percent_of_strongest": null, "kinetic_energy_and_motion": "Zn 58%, O 27%"}, {"frequency_cm-1": 131, "symmetry": "E", "area_percent_of_strongest": null, "kinetic_energy_and_motion": "O 55%, Zn 24%"}, {"frequency_cm-1": 132, "symmetry": "A1", "area_percent_of_strongest": null, "kinetic_energy_and_motion": "O 69%, V 16%"}, {"frequency_cm-1": 156, "symmetry": "E", "area_percent_of_strongest": null, "kinetic_energy_and_motion": "O 86%"}, {"frequency_cm-1": 158, "symmetry": "A1", "area_percent_of_strongest": null, "kinetic_energy_and_motion": "Zn 47%, O 29%"}, {"frequency_cm-1": 182, "symmetry": "E", "area_percent_of_strongest": null, "kinetic_energy_and_motion": "O 53%, Zn 44%"}, {"frequency_cm-1": 196, "symmetry": "E", "area_percent_of_strongest": null, "kinetic_energy_and_motion": "Zn 47%, O 37%"}, {"frequency_cm-1": 210, "symmetry": "A1", "area_percent_of_strongest": null, "kinetic_energy_and_motion": "O 42%, Zn 34%, V 24%"}, {"frequency_cm-1": 237, "symmetry": "B2", "area_percent_of_strongest": null, "kinetic_energy_and_motion": "Zn 53%, O 31%, P 16%"}, {"frequency_cm-1": 250, "symmetry": "E", "area_percent_of_strongest": null, "kinetic_energy_and_motion": "O 69%, Zn 18%"}, {"frequency_cm-1": 256, "symmetry": "B2", "area_percent_of_strongest": null, "kinetic_energy_and_motion": "Zn 56%, O 39%"}, {"frequency_cm-1": 257, "symmetry": "E", "area_percent_of_strongest": null, "kinetic_energy_and_motion": "O 77%"}, {"frequency_cm-1": 258, "symmetry": "B1", "area_percent_of_strongest": null, "kinetic_energy_and_motion": "O 93%"}, {"frequency_cm-1": 278, "symmetry": "E", "area_percent_of_strongest": null, "kinetic_energy_and_motion": "O 59%, Zn 28%"}, {"frequency_cm-1": 284, "symmetry": "A1", "area_percent_of_strongest": null, "kinetic_energy_and_motion": "O 47%, Zn 37%"}, {"frequency_cm-1": 290, "symmetry": "E", "area_percent_of_strongest": null, "kinetic_energy_and_motion": "O 69%"}, {"frequency_cm-1": 307, "symmetry": "A1", "area_percent_of_strongest": null, "kinetic_energy_and_motion": "O 53%, Zn 35%"}, {"frequency_cm-1": 329, "symmetry": "B2", "area_percent_of_strongest": null, "kinetic_energy_and_motion": "O 64%, Zn 20%, P 16%"}, {"frequency_cm-1": 331, "symmetry": "B1", "area_percent_of_strongest": null, "kinetic_energy_and_motion": "O 66%, P 32%"}, {"frequency_cm-1": 344, "symmetry": "E", "area_percent_of_strongest": null, "kinetic_energy_and_motion": "V 56%, O 39%"}, {"frequency_cm-1": 414, "symmetry": "E", "area_percent_of_strongest": null, "kinetic_energy_and_motion": "V 54%, O 39%"}, {"frequency_cm-1": 416, "symmetry": "B1", "area_percent_of_strongest": null, "kinetic_energy_and_motion": "O 100%"}, {"frequency_cm-1": 437, "symmetry": "E", "area_percent_of_strongest": null, "kinetic_energy_and_motion": "O 89%"}, {"frequency_cm-1": 450, "symmetry": "E", "area_percent_of_strongest": null, "kinetic_energy_and_motion": "O 83%"}, {"frequency_cm-1": 456, "symmetry": "B2", "area_percent_of_strongest": null, "kinetic_energy_and_motion": "O 87%"}, {"frequency_cm-1": 463, "symmetry": "A1", "area_percent_of_strongest": null, "kinetic_energy_and_motion": "O 89%"}, {"frequency_cm-1": 557, "symmetry": "E", "area_percent_of_strongest": null, "kinetic_energy_and_motion": "O 69%, P 28%"}, {"frequency_cm-1": 557, "symmetry": "B2", "area_percent_of_strongest": null, "kinetic_energy_and_motion": "O 66%, P 32%"}, {"frequency_cm-1": 557, "symmetry": "A1", "area_percent_of_strongest": null, "kinetic_energy_and_motion": "O 64%, P 33%"}, {"frequency_cm-1": 578, "symmetry": "B1", "area_percent_of_strongest": null, "kinetic_energy_and_motion": "O 78%, P 21%"}, {"frequency_cm-1": 586, "symmetry": "E", "area_percent_of_strongest": null, "kinetic_energy_and_motion": "O 74%, P 22%"}, {"frequency_cm-1": 655, "symmetry": "A1", "area_percent_of_strongest": null, "kinetic_energy_and_motion": "O 69%, P 30%"}, {"frequency_cm-1": 667, "symmetry": "B2", "area_percent_of_strongest": null, "kinetic_energy_and_motion": "O 76%, P 23%"}, {"frequency_cm-1": 672, "symmetry": "E", "area_percent_of_strongest": null, "kinetic_energy_and_motion": "O 76%, P 18%"}, {"frequency_cm-1": 931, "symmetry": "B1", "area_percent_of_strongest": null, "kinetic_energy_and_motion": "O 63%, P 37%; stretches P–O"}, {"frequency_cm-1": 935, "symmetry": "E", "area_percent_of_strongest": null, "kinetic_energy_and_motion": "O 63%, P 37%; stretches P–O"}, {"frequency_cm-1": 967, "symmetry": "E", "area_percent_of_strongest": null, "kinetic_energy_and_motion": "O 86%; stretches P–O"}, {"frequency_cm-1": 972, "symmetry": "B2", "area_percent_of_strongest": null, "kinetic_energy_and_motion": "O 90%; stretches P–O"}, {"frequency_cm-1": 976, "symmetry": "A1", "area_percent_of_strongest": null, "kinetic_energy_and_motion": "O 92%; stretches P–O"}, {"frequency_cm-1": 995, "symmetry": "E", "area_percent_of_strongest": null, "kinetic_energy_and_motion": "O 62%, P 38%; stretches P–O"}, {"frequency_cm-1": 1020, "symmetry": "A1", "area_percent_of_strongest": null, "kinetic_energy_and_motion": "O 78%, V 21%; stretches V–O"}, {"frequency_cm-1": 1052, "symmetry": "A1", "area_percent_of_strongest": null, "kinetic_energy_and_motion": "O 65%, P 33%; stretches P–O"}, {"frequency_cm-1": 1061, "symmetry": "B2", "area_percent_of_strongest": null, "kinetic_energy_and_motion": "O 66%, P 34%; stretches P–O"}, {"frequency_cm-1": 1219, "symmetry": "A1", "area_percent_of_strongest": null, "kinetic_energy_and_motion": "O 68%, P 32%; stretches P–O"}, {"frequency_cm-1": 1239, "symmetry": "E", "area_percent_of_strongest": null, "kinetic_energy_and_motion": "O 67%, P 33%; stretches P–O"}, {"frequency_cm-1": 1244, "symmetry": "B2", "area_percent_of_strongest": null, "kinetic_energy_and_motion": "O 67%, P 33%; stretches P–O"}], "optical_modes_by_where_symmetry_allows_them": {"Raman": "7B1 + 11B2", "Raman and infrared": "12A1 + 21E", "neither Raman nor infrared": "9A2"}, "mean_electronic_permittivity_in_PBEsol": null}, "structure": {"cell": {"a": 8.91, "c": 9.07}, "sites": [["Zn", "8c", 0.1182, 0.6182, 0], ["V", "4a", 0, 0, 0.164], ["P", "8c", 0.1937, 0.6937, 0.6448], ["O", "4a", 0, 0, 0.3382], ["O", "8c", 0.105, 0.605, 0.5275], ["O", "8c", 0.1493, 0.6493, 0.797], ["O", "16d", 0.1354, 0.173, 0.6121]], "relaxed_in": "r²SCAN+U (U = 1 eV on V)", "starting_structure": "a measured one from the Crystallography Open Database"}, "ground_state": {"method": "r²SCAN+U", "program": "dft", "energy_above_hull_meV_per_atom": 5, "magnetic_order": "antiferromagnetic"}, "notes_on_the_results": {"notes": ["Those differ slightly, which adds to the error of any difference between the runs, and can by itself fail a check.", "By the unsettled areas, the line of largest area, at 976 cm⁻¹ and of symmetry A1, has an efficiency of 96.4 × 10⁻⁹ per cm and steradian, and 23% of the area of all the transverse lines. Together, they have 416 × 10⁻⁹ per cm and steradian.", "In the vibration at 976 cm⁻¹, with the largest move of an atom taken as 0.1 Å, the first-order changes of length include +0.02 to +0.12 Å for P–O (1.49 to 1.56 Å long, and changing most at 1.56), +0.06 Å for V–O (1.58 Å long) and −0.04 to +0.02 Å for Zn–O (1.88 to 2.13 Å long, and changing most at 1.88).", "For the three strongest lines by the unsettled areas, the sites with at least 15% of the kinetic energy are: O4 (71%) in the A1 line at 976 cm⁻¹; O1 (68%) and V (21%) in the A1 line at 1020 cm⁻¹; O3 (46%) and V (16%) in the A1 line at 132 cm⁻¹. An element's sites are numbered in the structure's order.", "With a least direct gap of only 1.68 eV in PBEsol, the Raman strengths are rough, and in our test a gap of 1.2 eV gave ZnO the wrong strongest line. They grow fast as a gap narrows, so any error in the gap shows in them, and a laser of 2.33 eV that is near the real gap, or above it, gives other strengths, by resonance.", "Polar modes are given at their transverse frequencies, with only the Raman area that is scattered within about 15 cm⁻¹ of those. Their longitudinal and oblique waves scatter at other frequencies, up to 1286 cm⁻¹, and are left out of the lines, the total and the shares.", "A separate calculation of its harmonic spectrum, by frozen waves, found no imaginary mode at its own wavevectors."]}, "run_times": {"this_property": ["r²SCAN+U finite-difference Γ-point phonons with their ground state (28 atoms, 3×3×3 k-mesh, spin-polarised): 19 min on 16 vCPUs (AMD EPYC).", "PBEsol single point (28 atoms, 3×3×3 k-mesh, spin-polarised): 12 s on 4 vCPUs (AMD EPYC).", "PBEsol DFPT Raman tensors and χ⁽²⁾ with their ground state (28 atoms, 3×3×3 k-mesh, 4×4×4 k-mesh for the field's response in a reduced basis, spin-polarised): 19 min on 16 vCPUs (AMD EPYC).", "PBEsol single point, 2 runs (28 atoms, 3×3×3 k-mesh, spin-polarised): 33 to 34 s each on 4 vCPUs (AMD EPYC).", "PBEsol single point (28 atoms, 5×5×5 k-mesh, spin-polarised): 22 s on 16 vCPUs (AMD EPYC).", "PBEsol DFPT permittivity and Born charges with their ground state (28 atoms, 3×3×3 k-mesh, 4×4×4 k-mesh for the field's response in a reduced basis, spin-polarised): 3.2 min on 16 vCPUs (AMD EPYC).", "PBEsol single point with band energies, 2 runs (28 atoms, 5×5×5 k-mesh, spin-polarised): 55 s (bands at 31 k-points) and 57 s (bands at 45 k-points) on 16 vCPUs.", "Together these used 12 vCPU-hours."]}}